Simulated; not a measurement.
{"molecule": "HfF2(NMe2)2", "what": "How bis(dimethylamido)difluorohafnium ionises, takes up an electron and breaks into ions, in the gas", "formula": "C4H12F2HfN2", "ligands": {"NMe2": "dimethylamido"}, "about": "Each species is calculated as one molecule in vacuum, in its lowest form found. Molecules are chosen to fill series, and some have never been made.", "series": ["The ions of MF2(NMe2)2, in the gas", "The ions of Hf(NMe2)2X2, in the gas", "The ions of HfF2X2, in the gas", "The ions of HfFₙ(NMe2)2, in the gas", "The ions of HfF₄₋ₙ(NMe2)ₙ, in the gas", "The ions of HfF2(NMe2)ₙ, in the gas", "Ions by the loss of F from MF2(NMe2)2, in the gas", "Ions by the loss of X from Hf(NMe2)2X2, in the gas", "Ions by the loss of F from HfF2X2, in the gas", "Ions by the loss of F from HfF₄₋ₙ(NMe2)ₙ, in the gas", "Ions by the loss of F from HfF2(NMe2)ₙ, in the gas", "Ions by the loss of NMe2 from MF2(NMe2)2, in the gas", "Ions by the loss of NMe2 from Hf(NMe2)2X2, in the gas", "Ions by the loss of X from HfF2X2, in the gas", "Ions by the loss of NMe2 from HfFₙ(NMe2)2, in the gas", "Ions by the loss of NMe2 from HfF₄₋ₙ(NMe2)ₙ, in the gas"], "method": {"program": "PySCF 2.15.1, with density fitting. Our own code converges most of its orbitals, by direct minimisation, moves the atoms, and does some of its sums in a faster order.", "structures": "Relaxed in ωB97X-D3(BJ) and def2-TZVP (def2-SVP on C and H past 12 atoms), with core potentials beyond Kr, and with diffuse s and p functions for an anion. Differences of its forces gave the harmonic vibrations. Hirshfeld's charges and spins rest on spherical, spin-restricted Hartree–Fock atoms in their ground configurations, with fractional fillings.", "search": "A neutral's shapes, conformers and spins were searched with the learned potential OrbMol-v2, and then with DFT. Each ion was relaxed in its likely spins, first in def2-SVP, from the neutral's structure, from forms that the potential proposed and, with up to 8 atoms, from stretched and bent ones. NMe2⁺ also started with a hydrogen moved on to the radical's N, O or S. An ion is given in the lowest form that any start reached, even if its bonds changed. Other isomers weren't searched for, and may lie lower.", "energies": "Differences of single points on those structures, with all electrons and scalar relativity (X2C), in x2c-TZVPPall with diffuse s, p and d functions (on H, x2c-TZVPall with a diffuse s). Each electronic state is the lowest found in ωB97X-D3(BJ), and the other methods start from it. Open shells are unrestricted, and so is a singlet where that was found to lower it. The main method is ωB97M-V, whose VV10 term is added after convergence, and B2GP-PLYP is a double hybrid. Each species has the spin that is lowest in ωB97M-V, unless all three other functionals put another lower. PBE0, and r²SCAN more so, tend to spread a hole or an extra electron too widely, which makes such ions too stable. An anion counts only if it holds its electron, in ωB97M-V and at its own structure, since the energy of one that doesn't depends on the basis.", "shared_terms": "Every method's value includes the same spin–orbit shift, from two-component X2C with Boettger's screening, in a split-valence basis, with 30% exact and 70% non-collinear Slater exchange, whose spin part is scaled where a transition metal's spin would otherwise change. In tests that scaling itself lowered a state by up to 0.14 eV (2% of an ionisation energy), and which states had it isn't recorded. The shift can also miss much of a degenerate level's lowering, which matters most in small radicals of heavy metals. Adiabatic values and thresholds are for 0 K, with the same unscaled zero-point energies. Vertical ones have none. An affinity is positive where the anion lies below the neutral.", "neutrals_whose_search_was_refined_in_PBE0-D3(BJ)_in_dft": ["HfF(NMe2)2", "NMe2"]}, "checks_against_measurements": ["On 24 measured vertical ionisation energies of transition metals' compounds (d⁰ and d¹⁰ halides and oxides, metallocenes and two carbonyls), ωB97M-V is off by a mean of 0.22 eV (2.3%), which passes the limit of 5% that was set beforehand, as do its trends. It had no case like this one, so this counts as unchecked.", "On 23 measured adiabatic ionisation energies of transition metals' compounds (small oxides, carbonyls, Cp compounds and three monofluorides), ωB97M-V is off by a mean of 0.22 eV (2.9%), which passes the limit of 5% that was set beforehand, as do its trends. It had no case like this one, so this counts as unchecked.", "On 36 measured adiabatic electron affinities of transition metals' compounds (mostly oxides and carbonyls, with only two halides), ωB97M-V is off by a mean of 0.20 eV (9.8%), which passes the limit of 12% that was set beforehand, as do its trends. It had no case like this one, so this counts as unchecked.", "On 14 measured vertical detachment energies (two thirds of them of metal halides' closed-shell anions), ωB97M-V is off by a mean of 0.13 eV (2.7%), but that is too few to judge. It gave no value for 1 more. Its mean signed error is -2.0%, and its largest is 0.22 eV. Its differences between related molecules are 17% off, and 5 of the 5 that are clearly not zero have the right sign. The other methods' mean errors are PBE0-D3(BJ) 11.1% on 14, r²SCAN-D4 15.0% on 14, B2GP-PLYP-D3(BJ) 5.4% on 14, CCSD(T) 1.2% on 14.", "On 16 measured thresholds of dissociative ionisation (of halomethanes, three hydrides and three carbonyls), ωB97M-V is off by a mean of 0.25 eV (2.1%), which passes the limit of 3% that was set beforehand, as do its trends. It had no case like this one, so this counts as unchecked.", "Vertical affinities and the other thresholds have no check of their own."], "check_of_the_search": "120 of these molecules, of up to 25 atoms, were drawn at random and calculated again from other starts, with twice the search. Of 63 main-group ones, 59 kept their ionisation energies and adiabatic affinity within 0.05 eV (about 0.5% of an ionisation energy), and in 1 a value changed by over 0.2 eV or only one search found the ion. Of 57 with a transition metal, 54 kept their ionisation energies and adiabatic affinity within 0.05 eV (about 0.5% of an ionisation energy), and in none a value changed by over 0.2 eV or only one search found the ion.", "check_in_a_second_code": "Psi4 1.11 repeated ωB97M-V's single points for 56 small molecules drawn at random, from its own first guess and with no search for the electronic state. Of 99 adiabatic ionisation energies and affinities, 88 agree within 0.02 eV (about 0.2% of an ionisation energy, or 1% of an affinity), and 9 differ by over 0.1 eV. In 8 of those Psi4's total energies are the higher, as they would be if it stopped in a higher state. The median difference is 0.3 meV. ", "ionisation": {"vertical_ionisation_energy": {"eV": {"ωB97M-V": 8.4, "PBE0-D3(BJ)": 8.21, "r²SCAN-D4": 7.96, "B2GP-PLYP-D3(BJ)": 8.4}, "agreement": "They agree on its sign, and span 0.44 eV (5% of ωB97M-V's).", "of_which_eV": {"spin–orbit": -0.01}}, "adiabatic_ionisation_energy": {"eV": {"ωB97M-V": 7.76, "PBE0-D3(BJ)": 7.51, "r²SCAN-D4": 7.35, "B2GP-PLYP-D3(BJ)": 7.72}, "agreement": "They agree on its sign, and span 0.41 eV (5% of ωB97M-V's).", "of_which_eV": {"zero-point": -0.03, "spin–orbit": 0.01}}, "the_ion's_relaxation_from_the_neutral's_structure_in_ωB97M-V_eV": -0.63, "the_orbital_that_is_emptied_in_ωB97M-V": {"percent_on": {"N 2p": 68, "H 1s": 18, "Hf 5d": 7}, "rms_radius_Å": 1.5, "without_that_electron_it_is_a": "doublet"}}, "attachment": {"adiabatic_electron_affinity": {"eV": {"ωB97M-V": -0.18, "PBE0-D3(BJ)": -0.18, "r²SCAN-D4": -0.13, "B2GP-PLYP-D3(BJ)": -0.19}, "agreement": "They agree on its sign, and span 0.06 eV (33% of ωB97M-V's).", "of_which_eV": {"zero-point": 0.04, "spin–orbit": -0.04}}, "anion's_vertical_detachment_energy": {"eV": {"ωB97M-V": 1.2, "PBE0-D3(BJ)": 1.23, "r²SCAN-D4": 1.23, "B2GP-PLYP-D3(BJ)": 1.15}, "agreement": "They agree on its sign, and span 0.08 eV (7% of ωB97M-V's).", "of_which_eV": {"spin–orbit": 0.0}}, "the_extra_electron's_orbital_in_the_relaxed_anion_in_ωB97M-V": {"percent_on": {"Hf 5d": 40, "Hf 6s": 36, "N 2p": 7, "beyond the free atoms' filled and partly filled shells": 12}, "rms_radius_Å": 2.0, "without_that_electron_it_is_a": "singlet"}, "notes": ["At the neutral's structure, HfF2(NMe2)2⁻ isn't bound in these calculations, so no vertical affinity is given.", "In ωB97M-V the anion lies above the neutral and a free electron, so it's at best metastable.", "With its dipole of 2.8 D in ωB97M-V, the neutral may hold an electron very weakly at its own structure, farther out than these bases reach."]}, "breaking": {"a_threshold_is": "The least energy that an electron has to bring, for two parts at rest in their lowest forms. An ion can appear later than that, since no barrier or rate of breaking is calculated, and attachment happens only at the molecule's resonances, which aren't calculated either. A negative threshold means that the step gives out energy. To break a bond into neutrals or an ion pair, an electron usually has to excite the molecule first, which can take several eV more than the energy given. Only the breaks that are listed were calculated, and another, such as one within a ligand or the loss of H2 or HX, may need less.", "breaks": [{"parts": [{"species": "HfF(NMe2)2", "name": "bis(dimethylamido)fluorohafnium", "spins": {"HfF(NMe2)2": "doublet", "HfF(NMe2)2⁺": "singlet", "HfF(NMe2)2⁻": "singlet"}, "in_ωB97M-V_eV": {"adiabatic ionisation energy": 5.96, "adiabatic electron affinity": 0.37}}, {"species": "F", "name": "fluorine atom", "spins": {"F": "doublet", "F⁺": "triplet", "F⁻": "singlet"}, "in_ωB97M-V_eV": {"adiabatic ionisation energy": 17.43, "adiabatic electron affinity": 3.34}}], "thresholds": [{"bond dissociation energy at 0 K": "HfF2(NMe2)2 → HfF(NMe2)2 + F", "eV": {"ωB97M-V": 7.01, "PBE0-D3(BJ)": 6.78, "r²SCAN-D4": 6.91, "B2GP-PLYP-D3(BJ)": 6.97}, "agreement": "They agree on its sign, and span 0.23 eV (3% of ωB97M-V's).", "of_which_eV": {"zero-point": -0.07, "spin–orbit": 0.04}}, {"dissociative ionisation": "e⁻ + HfF2(NMe2)2 → HfF(NMe2)2⁺ + F + 2 e⁻", "eV": {"ωB97M-V": 12.96, "PBE0-D3(BJ)": 12.76, "r²SCAN-D4": 12.92, "B2GP-PLYP-D3(BJ)": 12.89}, "agreement": "They agree on its sign, and span 0.20 eV (2% of ωB97M-V's).", "of_which_eV": {"zero-point": -0.01, "spin–orbit": 0.01}, "dissociation_energy_of_HfF2(NMe2)2⁺_into_these_in_ωB97M-V_eV": 5.2}, {"dissociative ionisation": "e⁻ + HfF2(NMe2)2 → HfF(NMe2)2 + F⁺ + 2 e⁻", "eV": {"ωB97M-V": 24.44, "PBE0-D3(BJ)": 24.21, "r²SCAN-D4": 24.43, "B2GP-PLYP-D3(BJ)": 24.34}, "agreement": "They agree on its sign, and span 0.23 eV (1% of ωB97M-V's).", "of_which_eV": {"zero-point": -0.07, "spin–orbit": 0.04}, "dissociation_energy_of_HfF2(NMe2)2⁺_into_these_in_ωB97M-V_eV": 16.68}, {"dissociative attachment": "e⁻ + HfF2(NMe2)2 → HfF(NMe2)2⁻ + F", "eV": {"ωB97M-V": 6.64, "PBE0-D3(BJ)": 6.49, "r²SCAN-D4": 6.67, "B2GP-PLYP-D3(BJ)": 6.57}, "agreement": "They agree on its sign, and span 0.18 eV (3% of ωB97M-V's).", "of_which_eV": {"zero-point": -0.13, "spin–orbit": 0.04}, "dissociation_energy_of_HfF2(NMe2)2⁻_into_these_in_ωB97M-V_eV": 6.46}, {"dissociative attachment": "e⁻ + HfF2(NMe2)2 → HfF(NMe2)2 + F⁻", "eV": {"ωB97M-V": 3.67, "PBE0-D3(BJ)": 3.56, "r²SCAN-D4": 3.62, "B2GP-PLYP-D3(BJ)": 3.62}, "agreement": "They agree on its sign, and span 0.11 eV (3% of ωB97M-V's).", "of_which_eV": {"zero-point": -0.07, "spin–orbit": 0.04}, "dissociation_energy_of_HfF2(NMe2)2⁻_into_these_in_ωB97M-V_eV": 3.49}, {"ion pair": "e⁻ + HfF2(NMe2)2 → HfF(NMe2)2⁺ + F⁻ + e⁻", "eV": {"ωB97M-V": 9.63, "PBE0-D3(BJ)": 9.54, "r²SCAN-D4": 9.64, "B2GP-PLYP-D3(BJ)": 9.54}, "agreement": "They agree on its sign, and span 0.10 eV (1% of ωB97M-V's).", "of_which_eV": {"zero-point": -0.01, "spin–orbit": 0.01}}]}, {"parts": [{"species": "HfF2(NMe2)", "name": "(dimethylamido)difluorohafnium", "spins": {"HfF2(NMe2)": "doublet", "HfF2(NMe2)⁺": "singlet", "HfF2(NMe2)⁻": "singlet"}, "in_ωB97M-V_eV": {"adiabatic ionisation energy": 6.81, "adiabatic electron affinity": 0.73}}, {"species": "NMe2", "name": "dimethylaminyl radical", "spins": {"NMe2": "doublet", "NMe2⁺": "singlet", "NMe2⁻": "singlet"}, "in_ωB97M-V_eV": {"adiabatic ionisation energy, to NMe2⁺ (rearranged)": 5.76, "adiabatic electron affinity": 0.47}, "notes": ["NMe2⁺ has 1 stretched or broken C–H bond (1.97 Å) and 1 new N–H contact at a bonding distance (1.02 Å).", "In the search's def2-SVP, the lowest form with the neutral's bonds is a triplet 3.2 eV higher, which may not be a minimum."]}], "thresholds": [{"bond dissociation energy at 0 K": "HfF2(NMe2)2 → HfF2(NMe2) + NMe2", "eV": {"ωB97M-V": 4.04, "PBE0-D3(BJ)": 3.87, "r²SCAN-D4": 3.78, "B2GP-PLYP-D3(BJ)": 4.1}, "agreement": "They agree on its sign, and span 0.32 eV (8% of ωB97M-V's).", "of_which_eV": {"zero-point": -0.12, "spin–orbit": 0.05}}, {"dissociative ionisation": "e⁻ + HfF2(NMe2)2 → HfF2(NMe2)⁺ + NMe2 + 2 e⁻", "eV": {"ωB97M-V": 10.85, "PBE0-D3(BJ)": 10.71, "r²SCAN-D4": 10.64, "B2GP-PLYP-D3(BJ)": 10.91}, "agreement": "They agree on its sign, and span 0.27 eV (2% of ωB97M-V's).", "of_which_eV": {"zero-point": -0.08, "spin–orbit": 0.02}, "dissociation_energy_of_HfF2(NMe2)2⁺_into_these_in_ωB97M-V_eV": 3.09}, {"dissociative ionisation": "e⁻ + HfF2(NMe2)2 → HfF2(NMe2) + NMe2⁺ (rearranged) + 2 e⁻", "eV": {"ωB97M-V": 9.8, "PBE0-D3(BJ)": 9.75, "r²SCAN-D4": 9.77, "B2GP-PLYP-D3(BJ)": 9.83}, "agreement": "They agree on its sign, and span 0.08 eV (1% of ωB97M-V's).", "of_which_eV": {"zero-point": 0.03, "spin–orbit": 0.05}, "dissociation_energy_of_HfF2(NMe2)2⁺_into_these_in_ωB97M-V_eV": 2.04}, {"dissociative attachment": "e⁻ + HfF2(NMe2)2 → HfF2(NMe2)⁻ + NMe2", "eV": {"ωB97M-V": 3.31, "PBE0-D3(BJ)": 3.23, "r²SCAN-D4": 3.22, "B2GP-PLYP-D3(BJ)": 3.36}, "agreement": "They agree on its sign, and span 0.14 eV (4% of ωB97M-V's).", "of_which_eV": {"zero-point": -0.16, "spin–orbit": 0.06}, "dissociation_energy_of_HfF2(NMe2)2⁻_into_these_in_ωB97M-V_eV": 3.13}, {"dissociative attachment": "e⁻ + HfF2(NMe2)2 → HfF2(NMe2) + NMe2⁻", "eV": {"ωB97M-V": 3.58, "PBE0-D3(BJ)": 3.47, "r²SCAN-D4": 3.38, "B2GP-PLYP-D3(BJ)": 3.64}, "agreement": "They agree on its sign, and span 0.26 eV (7% of ωB97M-V's).", "of_which_eV": {"zero-point": -0.19, "spin–orbit": 0.05}, "dissociation_energy_of_HfF2(NMe2)2⁻_into_these_in_ωB97M-V_eV": 3.4}, {"ion pair": "e⁻ + HfF2(NMe2)2 → HfF2(NMe2)⁻ + NMe2⁺ (rearranged) + e⁻", "eV": {"ωB97M-V": 9.07, "PBE0-D3(BJ)": 9.12, "r²SCAN-D4": 9.21, "B2GP-PLYP-D3(BJ)": 9.09}, "agreement": "They agree on its sign, and span 0.14 eV (2% of ωB97M-V's).", "of_which_eV": {"zero-point": -0.01, "spin–orbit": 0.06}}]}], "notes": ["In ωB97M-V the lowest dissociative ionisation here is e⁻ + HfF2(NMe2)2 → HfF2(NMe2) + NMe2⁺ (rearranged) + 2 e⁻, at 9.80 eV. It's the lowest in the other methods too.", "Of the thresholds given, the lowest whose ion keeps its own bonds is e⁻ + HfF2(NMe2)2 → HfF2(NMe2)⁺ + NMe2 + 2 e⁻, at 10.85 eV.", "In ωB97M-V the lowest dissociative attachment here is e⁻ + HfF2(NMe2)2 → HfF2(NMe2)⁻ + NMe2, at 3.31 eV. It's the lowest in the other methods too."]}, "structures": [{"species": "HfF2(NMe2)2", "spin": "singlet", "starts_relaxed": {"by the learned potential": 32, "by DFT": 1}, "in_ωB97X-D3(BJ)": {"parts": [{"part": "Hf", "count": 1, "Hirshfeld_charge_e": 0.82}, {"part": "F", "count": 2, "distances_Å": {"Hf–F": 1.94}, "Hirshfeld_charge_e": -0.3}, {"part": "NMe2", "count": 1, "distances_Å": {"Hf–N": 2.015}, "Hirshfeld_charge_e": -0.1}, {"part": "NMe2", "count": 1, "distances_Å": {"Hf–N": 2.021}, "Hirshfeld_charge_e": -0.12}], "angles_degrees": {"F–Hf–F": [112], "F–Hf–N": [108, 109, 111], "N–Hf–N": [106]}, "zero_point_energy_eV": 4.562, "atoms_Å": "Hf 0.000 0.000 0.000; F 0.438 1.061 -1.564; F -0.615 1.100 1.465; C -2.552 -1.827 0.274; N -1.369 -1.409 -0.451; C -1.157 -2.127 -1.697; H -2.500 -2.897 0.551; H -3.470 -1.681 -0.327; H -2.661 -1.244 1.202; H -0.249 -1.759 -2.210; H -1.019 -3.212 -1.525; H -2.003 -1.997 -2.398; C 2.763 -0.097 0.919; N 1.672 -0.987 0.559; C 2.007 -2.390 0.670; H 3.086 -0.238 1.968; H 3.646 -0.234 0.265; H 2.454 0.962 0.819; H 1.145 -3.010 0.377; H 2.860 -2.660 0.017; H 2.284 -2.664 1.707"}}, {"species": "HfF2(NMe2)2⁺", "spin": "doublet", "⟨S²⟩_in_ωB97M-V": 0.77, "starts_relaxed": {"by the learned potential": 28, "by DFT": 3}, "in_ωB97X-D3(BJ)": {"parts": [{"part": "Hf", "count": 1, "Hirshfeld_charge_e": 0.97, "Hirshfeld_spin": -0.03}, {"part": "F", "count": 2, "distances_Å": {"Hf–F": 1.903}, "Hirshfeld_charge_e": -0.25, "Hirshfeld_spin": 0.0}, {"part": "NMe2", "count": 1, "distances_Å": {"Hf–N": 1.984}, "Hirshfeld_charge_e": 0.1, "Hirshfeld_spin": 0.17}, {"part": "NMe2", "count": 1, "distances_Å": {"Hf–N": 2.174}, "Hirshfeld_charge_e": 0.44, "Hirshfeld_spin": 0.86}], "angles_degrees": {"F–Hf–F": [124], "F–Hf–N": [105, 112], "N–Hf–N": [95]}, "zero_point_energy_eV": 4.535, "atoms_Å": "Hf 0.000 0.000 0.000; F 0.579 -0.017 -1.812; F -0.391 1.585 0.976; C -2.220 -1.433 1.516; N -1.308 -1.444 0.374; C -1.492 -2.584 -0.524; H -2.070 -2.331 2.139; H -3.269 -1.420 1.177; H -2.052 -0.541 2.140; H -0.797 -2.525 -1.377; H -1.310 -3.531 0.011; H -2.520 -2.604 -0.923; C 1.813 -0.720 2.516; N 1.624 -0.937 1.101; C 2.535 -1.867 0.475; H 1.732 -1.681 3.055; H 2.829 -0.325 2.698; H 1.074 -0.008 2.910; H 2.342 -1.945 -0.604; H 3.577 -1.538 0.639; H 2.427 -2.862 0.945"}}, {"species": "HfF2(NMe2)2⁻", "spin": "doublet", "⟨S²⟩_in_ωB97M-V": 0.75, "starts_relaxed": {"by the learned potential": 28, "by DFT": 3}, "in_ωB97X-D3(BJ)": {"parts": [{"part": "Hf", "count": 1, "Hirshfeld_charge_e": 0.4, "Hirshfeld_spin": 0.9}, {"part": "F", "count": 2, "distances_Å": {"Hf–F": 1.992}, "Hirshfeld_charge_e": -0.32, "Hirshfeld_spin": 0.02}, {"part": "NMe2", "count": 2, "distances_Å": {"Hf–N": 2.109}, "Hirshfeld_charge_e": -0.38, "Hirshfeld_spin": 0.04}], "angles_degrees": {"F–Hf–F": [176], "F–Hf–N": [91], "N–Hf–N": [131]}, "zero_point_energy_eV": 4.523, "atoms_Å": "Hf 0.000 0.000 0.000; F -1.738 -0.662 -0.712; F 1.676 0.699 0.818; C -0.840 1.572 -2.610; N 0.096 1.467 -1.513; C 1.207 2.373 -1.704; H -1.253 2.602 -2.701; H -0.366 1.338 -3.590; H -1.684 0.881 -2.468; H 0.869 3.432 -1.763; H 1.922 2.292 -0.873; H 1.758 2.167 -2.651; C 2.113 -2.310 0.438; N 0.760 -1.967 0.057; C 0.070 -3.126 -0.464; H 2.640 -1.430 0.835; H 2.132 -3.102 1.220; H 2.703 -2.705 -0.421; H -0.957 -2.866 -0.759; H 0.012 -3.943 0.290; H 0.584 -3.556 -1.354"}}], "run_times": ["search over shapes, conformers and spins, with the learned potential OrbMol-v2, 2 runs (12 to 21 atoms): 34 to 60 s each on 4 vCPUs (AMD EPYC).", "ωB97X-D3(BJ) relaxations of a neutral species, with its vibrations, and its single points in four functionals and with spin–orbit coupling, and its ions at that structure, its Hartree–Fock orbitals and its dipole in small fields, in PySCF (21 atoms): 979 s on 16 vCPUs (AMD EPYC).", "search over the ions' shapes, conformers and spins, with the learned potential OrbMol-v2, 4 runs (9 to 21 atoms): 59 to 132 s each on 4 vCPUs (AMD EPYC, Intel Xeon).", "ωB97X-D3(BJ) relaxations of a cation, with its vibrations, and its single points in four functionals and with spin–orbit coupling, in PySCF (21 atoms): 1,634 s on 16 vCPUs (AMD EPYC).", "ωB97X-D3(BJ) relaxations of an anion, with its vibrations, and its single points in four functionals and with spin–orbit coupling, in PySCF (21 atoms): 1,577 s on 16 vCPUs (AMD EPYC).", "ωB97X-D3(BJ) relaxations of a neutral species, with its vibrations, and its single points in four functionals and with spin–orbit coupling, and its ions at that structure, its Hartree–Fock orbitals and its dipole in small fields, in PySCF, 2 runs (12 to 20 atoms): 1,108 to 1,659 s each on 8 vCPUs (AMD EPYC).", "ωB97X-D3(BJ) relaxations of a cation, with its vibrations, and its single points in four functionals and with spin–orbit coupling, in PySCF, 2 runs (12 to 20 atoms): 541 to 821 s each on 8 vCPUs (AMD EPYC).", "ωB97X-D3(BJ) relaxations of an anion, with its vibrations, and its single points in four functionals and with spin–orbit coupling, in PySCF, 2 runs (12 to 20 atoms): 1,298 to 1,435 s each on 8 vCPUs (AMD EPYC, Intel Xeon).", "ωB97X-D3(BJ) relaxations of a neutral species, with its vibrations, and its single points in four functionals and with spin–orbit coupling, and its ions at that structure, its Hartree–Fock orbitals and its dipole in small fields, in PySCF, 2 runs (1 to 9 atoms): 14 to 333 s each on 4 vCPUs (AMD EPYC).", "ωB97X-D3(BJ) relaxations of a cation, with its vibrations, and its single points in four functionals and with spin–orbit coupling, in PySCF, 2 runs (1 to 9 atoms): 10 to 185 s each on 4 vCPUs (AMD EPYC, Intel Xeon).", "ωB97X-D3(BJ) relaxations of an anion, with its vibrations, and its single points in four functionals and with spin–orbit coupling, in PySCF, 2 runs (1 to 9 atoms): 13 to 236 s each on 4 vCPUs (AMD EPYC)."]}